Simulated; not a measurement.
{"formula": "Cu2NiSnSe4", "space_group": "C2", "property": "Mössbauer parameters", "of": {"nucleus": "119Sn"}, "method": {"name": "r²SCAN", "program": "dft", "known_error": "In our tests its isomer shifts missed 27 measured ones by 0.12 mm/s on average, and its splittings were typically a quarter off, and too large for tin(II)."}, "notes": ["The parameters are for atoms at rest. Velocities are for the γ ray of 23.87 keV. The splitting has the sign of eQVzz, for the excited level's tabulated quadrupole moment Q of −132 mb (Stone, IAEA, INDC(NDS)-0833, 2021).", "The hyperfine field rests on the calculated magnetic order, leaves out its orbital and dipolar parts, and isn't given as a value. At Sb in Pd₂MnSb it was 15% too large (Phys. Rev. C 13, OSTI 7362589).", "The isomer shift is against CaSnO₃ or SnO₂, from the density at the nucleus by a straight line that is fitted to the measured shifts of 27 sites. How well it ranks similar crystals hasn't been tested.", "Spin–orbit coupling is left out, which can move the gradients at and beside Sn. In our tests it moved some heavy elements' by next to nothing, and Bi's in Bi₂Se₃ by over half.", "The gradients are those of the magnetic state, whose order, uneven filling of the orbitals or slight distortion can give a site a gradient or an asymmetry that the structure's symmetry forbids.", "The remaining notes are on the crystal's structure and ground state.", "Without a U, r²SCAN can turn an insulating sulfide or selenide with moments into a metal, as r²SCAN did GaV₄S₈ in our tests, though most such metals had no gap in HSE06 either.", "r²SCAN can give a metal moments that are too large, or that the real one lacks, and can choose the wrong order."], "values": {"sites": {"Sn": {"isomer_shift_mm_per_s": 2.02, "quadrupole_splitting_mm_per_s": -0.14, "Vzz_1e21_V_per_m2": 1.67, "asymmetry": 0.48, "Vzz_axis": "at 42° to its shortest bond (to Se)", "contact_hyperfine_field_T": null}}}, "structure": {"cell": {"a": 12.477, "b": 5.533, "c": 5.7, "beta": 115.2}, "sites": [["Cu", "4c", 0.2465, 0, 0.2379], ["Ni", "2a", 0, 0.5356, 0], ["Sn", "2b", 0, 0.0153, 0.5], ["Se", "4c", 0.1283, 0.2744, 0.9033], ["Se", "4c", 0.136, 0.7326, 0.3815]], "relaxed_in": "r²SCAN", "starting_structure": "a calculated one from the Alexandria database"}, "ground_state": {"method": "r²SCAN", "program": "dft", "energy_above_hull_meV_per_atom": 24, "magnetic_order": "antiferromagnetic"}, "notes_on_the_results": {"notes": ["At Sn the calculation gives a contact hyperfine field of zero.", "By Löwdin's projections, Sn's valence shell holds 1.38 s and 2.01 p electrons, of which the p orbital along the axis of Vzz holds 0.66 electrons, and the two across it 0.68 each on average. These counts move charge from anions to cations, so they compare only between sites with like neighbours, and to about 0.03 electron. In our tests an imbalance of under 0.2 electron followed the gradient poorly. In a few test crystals an s electron was worth about +3.6 mm/s of shift, and a p electron −0.4.", "The remaining notes are on the crystal's structure and ground state.", "The crystal's relaxation began in space group I-42m with 8 atoms in the primitive cell, and didn't keep that symmetry."]}, "run_times": {"this_property": ["r²SCAN single point with electric field gradients, 2 runs (16 atoms, spin-polarised): 3.3 min (288 k-points) and 6.0 min (540 k-points) on 16 vCPUs (AMD EPYC).", "r²SCAN single point (16 atoms, 512 k-points, spin-polarised): 6.6 min on 16 vCPUs (AMD EPYC).", "Together these used 4.2 vCPU-hours."]}}